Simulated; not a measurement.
{"formula": "HfTiIr2As2", "space_group": "Pm", "property": "relaxed structure and formation energy", "method": {"name": "r²SCAN", "program": "dft", "known_error": "On compounds other than oxides and halides in our tests, it missed measured formation enthalpies by 0.06 eV per atom and volumes by 1.6% on average. Its competing phases and elements may have used any of our builds. Put on one zero, their energies agreed within 0.13 meV per atom in nine of ten, but about one magnetic run in fifty ended in another state."}, "notes": ["A learned potential took the relaxation's first steps, and DFT finished it. No distortion of lower symmetry was looked for, except any that an order of spins or orbitals brings, so the crystal may be unstable against one.", "The values with spin–orbit coupling rest on a further run, with no atom moved. All the others leave it out.", "The hull is built from a list of measured and predicted phases of these elements, in the same method. Most of those were relaxed by a learned potential and then loosely by DFT, which in a few left the potential's cell as it was.", "In our tests the cohesive energies of 22 transition metals missed by 0.4 eV per atom on average, and a compound carries its elements' errors in proportion.", "A label such as Hf1 counts that element's sites, in the structure's order.", "Our list of phases has no other structure of this formula, so none was compared.", "Its band edges weren't searched for again with spin–orbit coupling, so its gap with that may be too wide. Its two gaps alone don't show whether spin–orbit coupling has inverted the bands.", "With spin–orbit coupling a gap in r²SCAN is usually too narrow, unless the bands are inverted, so it needn't be nearer the real one than the gap without."], "caution": "Some of these results are doubtful; see the notes after them.", "values": {"formation_energy_eV_per_atom": -0.975, "energy_above_hull_meV_per_atom": 9, "cohesive_energy_eV_per_atom": 6.15, "band_gap_eV": 0.43, "gap_is_direct": true, "least_direct_gap_eV": 0.43, "density_g_per_cm3": 11.69, "volume_Å3_per_atom": 18.01, "magnetic_order": "none", "formation_energy_with_spin_orbit_eV_per_atom": -0.967, "band_gap_with_spin_orbit_eV": 0.27, "least_direct_gap_with_spin_orbit_eV": 0.27, "dimensions_of_bonding": 3, "is_polar": true, "nearest_neighbours_Å": {"Ir–As": 2.53, "Ti–Ir": 2.53, "Hf–Ir": 2.61}, "neighbours": {"Hf1, Hf2, Hf3 and Hf4": "4 Ir at 2.61 to 2.66 Å and 6 As at 2.95 to 3.09 Å", "Ti1, Ti2, Ti3 and Ti4": "4 Ir at 2.53 to 2.58 Å and 6 As at 2.94 to 3.03 Å", "Ir1": "4 Hf (1 at 2.61 and 3 at 2.62 Å) and 4 As (2 at 2.62, 1 at 2.63 and 1 at 2.65 Å) [IrAs₄ tetrahedron]", "Ir2, Ir4 and Ir8": "4 As at 2.53 to 2.61 Å, 3 Ti at 2.55 to 2.58 Å and 1 Hf at 2.64 to 2.66 Å [IrAs₄ tetrahedron]", "Ir3, Ir5 and Ir7": "4 As at 2.55 to 2.64 Å, 2 Ti at 2.55 to 2.58 Å and 2 Hf at 2.63 to 2.65 Å [IrAs₄ tetrahedron]", "Ir6": "1 Ti at 2.53 Å, 4 As (2 at 2.59, 1 at 2.60 and 1 at 2.69 Å) and 3 Hf (2 at 2.62 and 1 at 2.64 Å) [IrAs₄ tetrahedron]", "As1 and As6": "4 Ir at 2.53 to 2.60 Å, 2 Hf at 2.95 to 3.01 Å and 4 Ti at 2.94 to 3.02 Å", "As2": "4 Ir (1 at 2.55, 2 at 2.59 and 1 at 2.63 Å), 2 Ti at 3.00 Å and 4 Hf (1 at 3.01 and 3 at 3.02 Å)", "As3": "4 Ir (2 at 2.54 and 2 at 2.56 Å), 5 Ti (1 at 2.95, 2 at 2.99 and 2 at 3.00 Å) and 1 Hf at 3.00 Å", "As4 and As8": "4 Ir at 2.56 to 2.69 Å, 3 Ti at 2.95 to 3.00 Å and 3 Hf at 3.00 to 3.09 Å", "As5": "4 Ir (3 at 2.62 and 1 at 2.63 Å), 1 Ti at 2.96 Å and 5 Hf (2 at 3.01, 2 at 3.02 and 1 at 3.07 Å)", "As7": "4 Ir at 2.64 Å, 4 Hf at 2.99 Å and 2 Ti at 3.03 Å"}, "lowest_mixture_of_other_formulas": [{"formula": "HfIrAs", "space_group": "F-43m", "share_of_atoms": 0.5, "formation_energy_eV_per_atom": -1.0, "structure_is_by_analogy": true}, {"formula": "TiIrAs", "space_group": "F-43m", "share_of_atoms": 0.5, "formation_energy_eV_per_atom": -0.967, "structure_is_by_analogy": true}], "energy_above_that_mixture_meV_per_atom": 9}, "structure": {"cell": {"a": 8.488, "b": 4.245, "c": 12.725, "beta": 109.46}, "sites": [["Hf", "1a", 0, 0, 0], ["Hf", "1a", 0.2513, 0, 0.4964], ["Hf", "1a", 0.5029, 0, 0.9988], ["Hf", "1b", 0.1235, 0.5, 0.746], ["Ti", "1a", 0.7471, 0, 0.4947], ["Ti", "1b", 0.3776, 0.5, 0.2488], ["Ti", "1b", 0.6259, 0.5, 0.7447], ["Ti", "1b", 0.875, 0.5, 0.2501], ["Ir", "1a", 0.1875, 0, 0.8736], ["Ir", "1a", 0.442, 0, 0.3694], ["Ir", "1a", 0.6865, 0, 0.8666], ["Ir", "1a", 0.9314, 0, 0.3714], ["Ir", "1b", 0.0656, 0.5, 0.1306], ["Ir", "1b", 0.3212, 0.5, 0.6243], ["Ir", "1b", 0.5674, 0.5, 0.1288], ["Ir", "1b", 0.8047, 0.5, 0.6169], ["As", "1a", 0.1262, 0, 0.2507], ["As", "1a", 0.3776, 0, 0.7474], ["As", "1a", 0.6267, 0, 0.2486], ["As", "1a", 0.871, 0, 0.7428], ["As", "1b", 0.2522, 0.5, 0.0022], ["As", "1b", 0.5006, 0.5, 0.4936], ["As", "1b", 0.7512, 0.5, 0.9977], ["As", "1b", 0.9971, 0.5, 0.4958]], "relaxed_in": "r²SCAN", "before_relaxation": {"source": "a calculated one from the Open Quantum Materials Database", "space_group": "Pm", "cell": {"a": 8.531, "b": 4.266, "c": 12.79, "beta": 109.46}, "sites": [["Hf", "1a", 0, 0, 0], ["Hf", "1a", 0.2511, 0, 0.4964], ["Hf", "1a", 0.5028, 0, 0.999], ["Hf", "1b", 0.1234, 0.5, 0.746], ["Ti", "1a", 0.7475, 0, 0.4951], ["Ti", "1b", 0.3776, 0.5, 0.2491], ["Ti", "1b", 0.6259, 0.5, 0.7451], ["Ti", "1b", 0.8752, 0.5, 0.2501], ["Ir", "1a", 0.1874, 0, 0.8736], ["Ir", "1a", 0.4419, 0, 0.3698], ["Ir", "1a", 0.6865, 0, 0.8672], ["Ir", "1a", 0.9318, 0, 0.3714], ["Ir", "1b", 0.0656, 0.5, 0.1304], ["Ir", "1b", 0.3205, 0.5, 0.6241], ["Ir", "1b", 0.5673, 0.5, 0.1289], ["Ir", "1b", 0.8051, 0.5, 0.6174], ["As", "1a", 0.1264, 0, 0.2508], ["As", "1a", 0.3776, 0, 0.7475], ["As", "1a", 0.6268, 0, 0.2489], ["As", "1a", 0.8708, 0, 0.7431], ["As", "1b", 0.2523, 0.5, 0.0023], ["As", "1b", 0.5007, 0.5, 0.4939], ["As", "1b", 0.7512, 0.5, 0.9979], ["As", "1b", 0.9967, 0.5, 0.4958]]}}, "notes_on_the_results": {"notes": ["With a gap as narrow as this crystal's, r²SCAN can put the wrong valley lowest, as it does in Ge.", "Through their 6 As, Hf1 and Hf3 each share faces with 4 Ir, edges with 6 Hf and 6 Ti, and corners with 5 Hf (Hf–As–Hf 179 to 180°), 1 Ti and 12 Ir. Through its 6 As, Hf2 shares faces with 4 Ir, edges with 4 Hf and 8 Ti, and corners with 2 Hf (Hf–As–Hf 180°), 4 Ti and 12 Ir. Through its 6 As, Hf4 shares faces with 4 Ir, edges with 8 Hf and 4 Ti, and corners with 6 Ti and 12 Ir. Through its 6 As, Ti1 shares faces with 4 Ir, edges with 4 Hf and 8 Ti, and corners with 6 Hf and 12 Ir. Through their 6 As, Ti2 and Ti4 each share faces with 4 Ir, edges with 6 Hf and 6 Ti, and corners with 1 Hf, 5 Ti (Ti–As–Ti 179 to 180°) and 12 Ir. Through its 6 As, Ti3 shares faces with 4 Ir, edges with 8 Hf and 4 Ti, and corners with 4 Hf, 2 Ti (Ti–As–Ti 180°) and 12 Ir. Through its 4 As, each Ir shares faces with 1 to 4 Hf and 0 to 3 Ti, and corners with 4 to 9 Hf, 3 to 8 Ti and 12 Ir (Ir–As–Ir 106 to 113°).", "The formation energy is relative to hcp Hf, ω-Ti (lower in r²SCAN than its usual form), fcc Ir and black As (not its usual form).", "No moments survive from a start with parallel spins.", "The band gap is direct, at Γ.", "In r²SCAN, a gap as narrow as this crystal's is often half the real one, or less."]}, "run_times": {"relaxation_and_ground_state": ["The learned potential PET-MAD, first guess at the structure, which DFT may not use (24 atoms): 12 s on 4 vCPUs (AMD EPYC).", "r²SCAN single point, 3 runs (24 atoms): from 18 s (24 k-points, spin-polarised) to 37 s (100 k-points) on 16 vCPUs, summing to 84 s.", "r²SCAN single point (24 atoms, 30 k-points): 72 s on 4 vCPUs (Intel Xeon).", "r²SCAN relaxation (24 atoms, 48 k-points, 4 steps): 37 s on 16 vCPUs (Intel Xeon).", "r²SCAN single point with band energies, 2 runs (24 atoms, 60 k-points): 22 s (bands at 5 k-points) and 46 s (bands at 116 k-points) on 16 vCPUs (AMD EPYC).", "r²SCAN+SOC single point with band energies (24 atoms, 30 k-points, bands at 13 k-points): 91 s on 16 vCPUs (Intel Xeon).", "Together these used 80 vCPU-minutes."]}}